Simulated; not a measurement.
{"formula": "Ba5Ca4", "space_group": "I4/mmm", "property": "magnetic ground state among collinear orders", "method": {"name": "r²SCAN", "program": "dft", "known_error": "On metals with no moment on V to Ni or in an f shell in our tests, it told rightly whether a magnet has a net moment or is an antiferromagnet in 4 of 7, gave moments to 7 of 18 that have no magnetic order, and made weak magnets' moments several times too large. Its competing phases and elements may have used any of our builds. Put on one zero, their energies agreed within 0.13 meV per atom in nine of ten, but about one magnetic run in fifty ended in another state."}, "notes": ["The moments are spins alone, and a site's is that within a sphere whose radius is about 0.4 of its atom's shortest bond.", "A label such as Ba1 counts that element's sites, in the structure's order."], "caution": "Some of these results are doubtful; see the notes after them.", "values": {"magnetic_order": "antiferromagnetic", "kind_of_order_is_decided_in_this_method": true, "net_moment_μB_per_formula_unit": 0.0}, "structure": {"cell": {"a": 13.184, "c": 5.769}, "sites": [["Ba", "2a", 0, 0, 0], ["Ba", "8h", 0.3312, 0.3312, 0], ["Ca", "8i", 0.3483, 0, 0]], "relaxed_in": "r²SCAN", "starting_structure": "a calculated one from the Alexandria database"}, "ground_state": {"method": "r²SCAN", "program": "dft", "energy_above_hull_meV_per_atom": 27}, "notes_on_the_results": {"notes": ["By their coarse meshes of k-points, the list's energies can be several meV off.", "Another structure of this formula, one from Alexandria in space group I4/mmm too but with its atoms arranged differently, lies 7 meV per atom below the crystal.", "Spins are opposed in all of the Ca–Ca pairs at 4.00 Å and in half of the Ba2–Ba2 pairs at 4.18 Å. The spins form alternating (101) layers, 1.8 Å apart. DFT often gives a metal weak moments that the real one lacks, so this one's may not be real.", "This is the lowest state found from five collinear starts. The list's distances and energies, per magnetic atom, are from rougher runs with fewer k-points, on the structure relaxed from parallel spins. With the two compared states relaxed and with the full k-points, this state lies 9.0 meV per magnetic atom below the state whose large Ba spins are parallel. The atoms that count as magnetic here are all of the Ba and half of the Ca.", "In its magnetic order, a distortion strains the crystal by up to 0.3% and shifts atoms by up to 0.01 Å, which is averaged out in the structure that is given."]}}